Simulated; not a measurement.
{"formula": "Ta2O2(SO4)3", "space_group": "Pna2_1", "property": "spin–orbit splittings at the band edges", "method": {"name": "r²SCAN with spin–orbit coupling", "program": "dft", "known_error": "In our tests on 11 semiconductors with no atom heavier than tellurium, r²SCAN's split-off energies were typically 5% under the measured ones (in Carrier and Wei, arXiv:cond-mat/0403409), while its gaps are usually too narrow, and its spin splittings have had only one test against measurement (Sakano et al., arXiv:1205.3005)."}, "notes": ["The bands, and so the gap, were made self-consistent with spin–orbit coupling, with no atom moved.", "Coordinates of k are in the reciprocal axes of the conventional cell.", "The remaining notes are on the crystal's structure and ground state.", "In a wide-gap oxide of Ti, V, Nb, Ta, Mo or W, the gap in r²SCAN is typically 0 to 15% below the measured edge of absorption, by our tests."], "structure": {"cell": {"a": 9.911, "b": 11.848, "c": 8.634}, "sites": [["Ta", "4a", 0.0642, 0.1243, 0], ["Ta", "4a", 0.1193, 0.6202, 0.0496], ["S", "4a", 0.0539, 0.1397, 0.4344], ["S", "4a", 0.1673, 0.497, 0.6573], ["S", "4a", 0.2408, 0.3556, 0.1109], ["O", "4a", 0.007, 0.0381, 0.5191], ["O", "4a", 0.0394, 0.7664, 0.9705], ["O", "4a", 0.0532, 0.4624, 0.5474], ["O", "4a", 0.057, 0.1182, 0.2702], ["O", "4a", 0.0697, 0.1303, 0.8033], ["O", "4a", 0.113, 0.5752, 0.7722], ["O", "4a", 0.1224, 0.6486, 0.2424], ["O", "4a", 0.1282, 0.8212, 0.5386], ["O", "4a", 0.1354, 0.2814, 0.0412], ["O", "4a", 0.1875, 0.1733, 0.4938], ["O", "4a", 0.2124, 0.4696, 0.0463], ["O", "4a", 0.237, 0.4006, 0.7143], ["O", "4a", 0.2418, 0.3525, 0.2752], ["O", "4a", 0.2458, 0.0642, 0.0452]], "relaxed_in": "r²SCAN", "starting_structure": "a guess, made by putting other elements into another crystal's structure, and relaxing or resizing it with learned potentials"}, "values": {"r²SCAN_gap_without_the_coupling_eV": 4.33, "r²SCAN_gap_with_the_coupling_eV": 4.31, "valence_top_at": "near k = (0, 0, 0.42)", "conduction_bottom_at": "near k = (0.42, 0, 0.17)", "valence_spin_splitting_meV": 0, "conduction_spin_splitting_meV": 2}, "ground_state": {"method": "r²SCAN", "program": "dft", "energy_above_hull_meV_per_atom": 0, "magnetic_order": "none"}, "notes_on_the_results": {"notes": ["Without the coupling, neither edge is a threefold level that lies clear of the other bands, so no split-off energy is given.", "Spins at the valence edge: the band's two branches lie within 1 meV of each other. At the zone-boundary point k = (0, 0, 0.5) the level is fourfold, or nearly, so no one linear coefficient describes it.", "Spins at the conduction edge: the band's two branches lie 1.7 meV apart. The edge lies 0.132 Å⁻¹ from the zone-boundary point k = (0.5, 0, 0), where time reversal makes them meet, and 8.7 meV lower than the band there. That is more than the splitting, so the edge has been moved by something else, and no linear coefficient describes it."]}, "run_times": {"this_property": ["r²SCAN+SOC single point with band energies (76 atoms, 12 k-points, with a search for the band edges over many further k-points): 30 min on 16 vCPUs (Intel Xeon)."]}}